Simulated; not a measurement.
{"formula": "BaSn2O3", "space_group": "Imma", "property": "phonon spectrum", "method": {"name": "harmonic phonons by finite displacements in r²SCAN", "program": "Our DFT code for the forces and phonopy 4.13 for the dynamical matrices, with our own scripts for the force constants, their interpolation and the sums", "known_error": "In our tests of r²SCAN, 11 of 136 crystals with a measured structure had an imaginary mode, and in 7 crystals whose lowest mode was at 20i to 73i cm⁻¹, VASP's lay within 9 cm⁻¹ of it. Those tests had phonopy's usual interpolation, and not this one, which hasn't been tested against measurement. It's least sure for the softest sound waves, which it can make too stiff or too soft, above all in layers, chains or molecules."}, "notes": ["The force constants are from frozen waves at 5 distinct wavevectors, on a superlattice that is at least 12 Å across.", "The LO–TO splitting is from Born charges and ε∞ found by perturbation theory in our DFT code with r²SCAN.", "The optical frequencies at Γ are without the shift of the longitudinal modes.", "The zone's boundary is listed only where a wave doubles the cell.", "A negative frequency is an imaginary one.", "Wavevectors q are in the reciprocal axes of the conventional cell.", "The values leave out spin–orbit coupling."], "caution": "Some of these results are doubtful; see the notes after them.", "values": {"has_imaginary_modes": true, "most_imaginary_frequency_cm-1": -93, "most_imaginary_at": "q = (0, 0, 1)", "highest_frequency_cm-1": 677, "optical_frequencies_at_gamma_cm-1": [41, 57, 62, 64, 72, 73, 73, 87, 100, 101, 119, 150, 159, 186, 194, 195, 197, 214, 246, 270, 272, 277, 362, 394, 399, 411, 413, 448, 460, 496, 527, 575, 604], "highest_longitudinal_frequency_at_gamma_cm-1": 677, "frequencies_at_zone_boundary_cm-1": {"q = (0, 0, 1)": [-93, -16, 28, 35, 67, 68, 70, 71, 83, 86, 87, 99, 111, 117, 134, 167, 178, 193, 212, 235, 236, 248, 260, 261, 288, 361, 396, 399, 408, 411, 411, 489, 545, 564, 568, 609], "q = (0, 1/2, 1/2)": [-59, 36, 44, 45, 56, 58, 64, 73, 80, 88, 92, 104, 109, 115, 134, 171, 176, 188, 203, 205, 224, 238, 255, 267, 324, 351, 398, 402, 407, 411, 451, 500, 516, 520, 597, 662], "q = (1/2, 0, 1/2)": [-14, 48, 50, 57, 58, 59, 70, 75, 80, 86, 94, 94, 96, 136, 141, 160, 168, 189, 195, 208, 224, 235, 271, 276, 318, 333, 404, 413, 416, 429, 460, 492, 505, 509, 579, 586], "q = (1/2, 1/2, 0)": [40, 40, 51, 51, 68, 68, 72, 72, 79, 79, 91, 91, 126, 126, 146, 146, 177, 177, 199, 199, 230, 230, 281, 281, 317, 317, 406, 406, 446, 446, 453, 453, 505, 505, 616, 616]}, "dispersion_cm-1": {"(ζ, 0, 0)": {"ζ = 0": [0, 0, 0, 57, 62, 64, 72, 73, 73, 74, 87, 100, 101, 119, 156, 159, 186, 194, 195, 197, 214, 246, 270, 272, 277, 362, 394, 411, 413, 448, 459, 460, 496, 527, 575, 604], "ζ = 1/2*": [24, 42, 48, 57, 59, 67, 69, 71, 76, 90, 91, 96, 99, 132, 142, 162, 166, 192, 206, 208, 209, 236, 276, 278, 311, 336, 403, 415, 418, 424, 475, 481, 492, 515, 583, 589], "ζ = 1": [-93, -16, 28, 35, 67, 68, 70, 71, 83, 86, 87, 99, 111, 117, 134, 167, 178, 193, 212, 235, 236, 248, 260, 261, 288, 361, 396, 399, 408, 411, 411, 489, 545, 564, 568, 609]}, "(0, ζ, 0)": {"ζ = 0": [0, 0, 0, 41, 57, 62, 64, 72, 73, 73, 87, 101, 109, 119, 150, 159, 186, 194, 195, 197, 214, 246, 272, 277, 285, 362, 394, 399, 411, 413, 460, 488, 496, 527, 575, 677], "ζ = 1/2*": [-60, 30, 44, 46, 46, 63, 72, 77, 80, 81, 88, 108, 109, 118, 133, 171, 179, 189, 202, 203, 223, 243, 255, 268, 331, 339, 397, 402, 408, 409, 446, 502, 514, 521, 595, 665], "ζ = 1": [-93, -16, 28, 35, 67, 68, 70, 71, 83, 86, 87, 99, 111, 117, 134, 167, 178, 193, 212, 235, 236, 248, 260, 261, 288, 361, 396, 399, 408, 411, 411, 489, 545, 564, 568, 609]}, "(0, 0, ζ)": {"ζ = 0": [0, 0, 0, 41, 57, 62, 64, 72, 73, 81, 87, 100, 101, 119, 150, 165, 186, 195, 197, 202, 214, 246, 270, 272, 277, 381, 394, 399, 411, 413, 448, 496, 527, 567, 575, 604], "ζ = 1/2*": [-68, 17, 26, 37, 52, 68, 72, 75, 78, 82, 96, 97, 99, 126, 132, 165, 183, 194, 212, 213, 222, 246, 268, 271, 277, 374, 399, 402, 406, 411, 431, 493, 536, 566, 575, 604], "ζ = 1": [-93, -16, 28, 35, 67, 68, 70, 71, 83, 86, 87, 99, 111, 117, 134, 167, 178, 193, 212, 235, 236, 248, 260, 261, 288, 361, 396, 399, 408, 411, 411, 489, 545, 564, 568, 609]}}, "density_of_states": {"bin_width_cm-1": 40, "percent_of_modes": [5, 19, 12, 5, 10, 8, 6, 4, 3, 1, 11, 3, 6, 2, 3, 2, 1], "percent_imaginary": 1.3}, "mean_frequency_cm-1": null, "zero_point_energy_meV_per_atom": null, "vibrational_entropy_J_per_K_mol_atoms": null, "isochoric_heat_capacity_J_per_K_mol_atoms": null}, "structure": {"cell": {"a": 6.203, "b": 8.119, "c": 10.253}, "sites": [["Ba", "4e", 0, 0.25, 0.0459], ["Sn", "8h", 0, 0.0013, 0.6543], ["O", "4e", 0, 0.25, 0.3143], ["O", "8f", 0.2789, 0, 0]], "relaxed_in": "r²SCAN", "starting_structure": "a calculated one from the Open Quantum Materials Database"}, "ground_state": {"method": "r²SCAN", "program": "our DFT code", "energy_above_hull_meV_per_atom": 98, "magnetic_order": "none"}, "notes_on_the_results": {"notes": ["For the interpolation, each force constant, apart from the dipoles' part, which is summed by Ewald's method, is shared among its pair's periodic images, with weights that fall as the seventh power of their distance, and the shares are then adjusted to meet Born and Huang's conditions of rotational invariance and zero stress. That leaves the modes at the superlattice's own wavevectors as they were calculated.", "There are imaginary modes at 3 of the 5 wavevectors that were calculated. The lowest calculated mode is 93i cm⁻¹ at the zone-boundary point q = (0, 0, 1). It has 81% of its kinetic energy on O and 17% on Ba, and moves the atoms mostly along a. O moves furthest. So the crystal would distort at 0 K, unless zero-point motion prevents it. Heat can make such a structure stable, which harmonic phonons can't show.", "The sums over the modes don't count as values, since they need every mode to be real. With every imaginary mode, which is 1.3% of all, taken as a real one of the same size, the sums over the zone give a mean frequency of 238 cm⁻¹, a zero-point energy of 44.2 meV per atom, and at 298 K an entropy of 31.8 and a heat capacity of 21.6 J/(K·mol of atoms). The lowest gap in the spectrum runs from 381 to 394 cm⁻¹.", "The dispersion's lines are in the reciprocal axes of the conventional cell, and run from Γ up to the wave that doubles the primitive cell. A point with * is interpolated, which is least sure for the lowest branches, and can make a real mode imaginary, or an imaginary one real. At ζ = 0 the longitudinal modes have their shift for that direction.", "The remaining notes are on the crystal's structure and ground state.", "Another structure of this formula, one from OQMD in space group C2/c, lies 15 meV per atom below the crystal.", "At its size, the gap in r²SCAN is typically 20 to 40% too narrow, by our tests, and can be under half the real one."]}, "run_times": {"this_property": ["Our DFT code, r²SCAN single point (12 atoms, 256 k-points): 33 s on 4 vCPUs (AMD EPYC).", "Our DFT code, r²SCAN single point, 48 runs: from 18 s (12 atoms, 256 k-points) to 57 s (24 atoms, 128 k-points) on 16 vCPUs (AMD EPYC), summing to 30 min.", "Our DFT code, r²SCAN DFPT permittivity and Born charges with their ground state (12 atoms, 96 k-points, 9×9×9 k-mesh for the density and further k-points of its own for the field's response): 1.8 min on 16 vCPUs (AMD EPYC).", "phonopy, phonon spectrum and thermal properties from given force constants (12 atoms): 3 s on 4 vCPUs (AMD EPYC).", "phonopy, phonon spectrum and thermal properties from given force constants (12 atoms): 25 s on 1 vCPU (Intel Xeon).", "phonopy, phonon density of states from given force constants (12 atoms): 9 s on 1 vCPU (Intel Xeon).", "phonopy, phonon dispersion from given force constants (12 atoms): 1 s on 1 vCPU (Intel Xeon).", "Together these used 8.5 vCPU-hours."]}}